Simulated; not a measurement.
{"formula": "Hf8C5N3", "space_group": "R-3m", "property": "surface energy and work function", "of": {"face": "(0 1 -1 2)", "terminations": ["Hf4C2N2, with Hf4C3N at 2.30 Å beneath it as cut", "Hf4C3N, with Hf4C2N2 at 2.30 Å beneath it as cut"]}, "method": {"name": "r²SCAN on a slab", "program": "dft", "known_error": "In our r²SCAN tests, work functions were 0.2 eV too low on average and up to 0.7 (37 faces of 16 crystals), and five elements' mean surface energies within 21% of measurement; compounds' are untested."}, "notes": ["The surface stress is rough: in our test on one face of a metal, it went from 0.8 to 1.9 N/m with the mesh and the thickness.", "The cut breaks 37.8 Hf–Hf (3.22 to 3.29 Å), 11.8 Hf–C (2.29 to 2.30 Å) and 7.1 Hf–N (2.31 Å) bonds per nm², for the two new faces together.", "The slab's two sides differ, so its energy and stress are their means, and any pair of numbers is in the order of the terminations.", "The slab is bare and stoichiometric. A learned potential (PET-OMat) chose its cut and starting positions, from which r²SCAN relaxed it, with its middle held. A reconstruction may have been missed, and no other thickness was tried.", "The values leave out spin–orbit coupling."], "values": {"mean_surface_energy_J_per_m2": 1.8, "work_function_eV": [2.76, 3.07], "mean_tensile_surface_stress_averaged_over_directions_N_per_m": 3.2, "outer_atoms_move_out_from_slab_middle_A": [{"Hf": -0.1, "N": -0.02, "C": 0.01}, {"Hf": -0.1, "C": 0.0, "N": -0.06}]}, "structure": {"cell": {"a": 6.505, "c": 15.935}, "sites": [["Hf", "6c", 0, 0, 0.2484], ["Hf", "18h", 0.166, 0.834, 0.084], ["C", "3a", 0, 0, 0], ["C", "3b", 0, 0, 0.5], ["C", "9d", 0.5, 0, 0.5], ["N", "9e", 0.5, 0, 0]], "relaxed_in": "r²SCAN", "starting_structure": "a guess, made by putting other elements into another crystal's structure, and relaxing or resizing it with learned potentials", "slab": {"atoms": 48, "thickness_A": 13.8, "surface_cell": {"a": 6.51, "b": 6.51, "gamma": 90.0}}}, "ground_state": {"method": "r²SCAN", "program": "dft", "energy_above_hull_meV_per_atom": 5, "magnetic_order": "none"}, "run_times": {"this_property": ["The learned potential PET-OMat, first guess at the structure, which DFT may not use (16 atoms): 7 s on 4 vCPUs (AMD EPYC).", "The learned potential PET-OMat, screening and relaxations of candidate slabs, 3 runs (at most 112 atoms): from 31 s (1 face) to 82 s (12 faces) on 16 vCPUs, summing to 2.4 min.", "r²SCAN relaxation in a fixed cell, 4 runs (36 k-points, cell with vacuum, 5 steps): from 73 s (32 atoms) to 2.0 min (48 atoms) on 16 vCPUs (Intel Xeon), summing to 5.8 min.", "r²SCAN single point, 7 runs: from 28 s (16 atoms, 1,053 k-points) to 3.0 min (48 atoms, 81 k-points, cell with vacuum) on 16 vCPUs (Intel Xeon), summing to 12 min.", "Together these used 5.3 vCPU-hours.", "These runs were for 4 cuts of its faces together."]}}